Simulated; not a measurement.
{"formula": "Zn2TiO4", "space_group": "P4_322", "property": "barrier to an ion's migration", "of": {"ion": "Zn", "charge": 2, "mechanism": "interstitial", "path": "the easiest"}, "method": {"name": "HSE06 in a supercell, on paths from nudged elastic bands in the learned potential PET-MAD", "program": "The DFT code, with UPET 0.3.1 and ASE 3.30 for the paths", "known_error": "In our tests on 21 barriers of charged defects in insulators, nearly all of them vacancies, HSE06 missed the measured one by 0.16 eV on average and was too low in 17, where r²SCAN missed by 0.13 eV."}, "notes": ["The barrier is the least energy, above the lowest form of one isolated interstitial, at which the hops that were found join into an endless path. The energy to make the interstitial, its binding to other defects, and zero-point motion are left out.", "The supercell has 56 atoms and repeats every 8.5 Å, with the crystal's lattice held. The interstitial is made by adding Zn²⁺, against a uniform background charge, so no polaron goes with it. The lattice is r²SCAN's, and HSE06's own could give another barrier. The potential has no notion of charge, so its own energies may be those of another charge.", "The potential's own figures, the hops' lengths and the size corrections come from structures that the learned potential PET-MAD relaxed and DFT didn't. The potential was trained on r²SCAN, and has no notion of charge.", "Each energy has its own size correction, for the strain between the defect and its periodic copies, which the potential finds in a cell of 280 atoms.", "HSE06 samples the supercell's whole zone with one special k-point.", "An element's sites are numbered in the order in which the structure lists them.", "The search follows a limited number of forms and hops, and can miss a lower path.", "Fixed settings of the search for hops, unless a run says otherwise: BFGS relaxes the defect's forms to 0.015 eV/Å or for 150 steps, whichever comes first. Each hop is first relaxed halfway along, in up to 5 of the roomiest ways past the atoms in between. Only hops that may bear on a barrier, and a few more, get a band, by one of those ways. Another way gets one only if its middle lies below that band's top, so a lower way can be missed. A band starts with 5 to 9 images between its ends, and has springs of 1 eV/Å² and the improved tangent. FIRE moves it to 0.3 eV/Å or for 25 steps, and then, with its top image climbing and looser limits for the others, to 0.04 eV/Å or for 80 steps. A band that passes a resting place is split there. A top image that hasn't settled is then moved on its own, by BFGS. A hop is given up if its ends relax to other places, if over 0.12 eV/Å is left on its top image, or if an atom jumps over 2.2 Å between images. In a larger cell BFGS relaxes each form and saddle to 0.01 eV/Å or for 110 steps, with a saddle kept from moving along its band. Any band still running 120 minutes into the search is stopped, and so is any relaxation at 180 minutes.", "Fixed settings of DFT's correction of a hop: it takes up to 10 quasi-Newton steps, which start from the potential's force constants and move no atom over 0.2 Å. They end once the next is predicted to change the energy by under 0.02 eV, or 0.06 after the last that is allowed, and that change is added. A saddle whose first forces reach 0.15 eV/Å (rms) is also tested by a step off it, if any step is left. HSE06 takes its own such steps after the semilocal functional's, from that one's geometry and force constants wherever it has settled the cell.", "The remaining notes are on the crystal's structure and ground state.", "The gap in r²SCAN is typically 20 to 30% too narrow, by our tests."], "structure": {"cell": {"a": 5.999, "c": 8.38}, "sites": [["Zn", "4a", 0, 0.2432, 0], ["Zn", "4c", 0.2534, 0.2534, 0.625], ["Ti", "4b", 0.5, 0.2376, 0], ["O", "8d", 0.0244, 0.2646, 0.2503], ["O", "8d", 0.265, 0.4844, 0.0168]], "relaxed_in": "r²SCAN", "starting_structure": "a measured one from the Crystallography Open Database"}, "values": {"barrier_eV": 0.23, "path_crosses_the_crystal": "along c", "hops_calculated_in_DFT": [{"between": "form B and form B", "atoms_move_by_Å": [1.38, 1.38, 0.86], "saddle_above_the_lowest_form_eV": 0.18}, {"between": "form B and form B", "atoms_move_by_Å": [1.39, 1.39, 1.05], "saddle_above_the_lowest_form_eV": 0.23}, {"between": "form A and form A", "atoms_move_by_Å": [1.38, 1.37, 1.08], "saddle_above_the_lowest_form_eV": 0.24}, {"between": "form B and form D", "atoms_move_by_Å": [1.44, 1.39, 0.98], "saddle_above_the_lowest_form_eV": 0.28}, {"between": "form B and form D", "atoms_move_by_Å": [1.38, 1.38, 0.86], "saddle_above_the_lowest_form_eV": 0.31}], "energy_above_the_lowest_form_eV": {"form A": 0.0, "form B": 0.03, "form D": 0.1}, "neighbours_of_the_ion_that_moves_farthest": {"at_the_limiting_saddle": "3 O at 1.85 to 1.95 Å, 1 more O at 2.53 Å and 2 Zn at 2.57 to 2.84 Å", "nearest_other_atom_there": "O at 2.79 Å", "nearest_O_there_had_they_not_moved": "1.72 to 2.00 Å", "nearest_O_when_it_is_on_its_lattice_site": "4 at 1.97 Å"}, "size_correction_in_the_barrier_eV": 0.05, "by_the_learned_potential_alone": {"barrier_eV": 0.32, "energies_along_the_limiting_hop_without_size_correction_eV": [0.03, 0.11, 0.22, 0.27, 0.23, 0.11, 0.03], "limiting_hop_bows_by_Å": 0.0}}, "ground_state": {"method": "r²SCAN", "program": "dft", "energy_above_hull_meV_per_atom": 13, "magnetic_order": "none"}, "notes_on_the_results": {"notes": ["As the potential relaxes it, without DFT, the interstitial can rest in several forms. Form A is a pair of Zn atoms 2.44 Å apart, in place of one on a site of Zn2. Form B, which is 0.07 eV higher, is a pair of Zn atoms 2.46 Å apart, in place of one on a site of Zn2. Form C, which is 0.18 eV higher, is a pair of Zn atoms 2.47 Å apart, in place of one on a site of Zn2. Form D, which is 0.12 eV higher, is a pair of Zn atoms 2.45 Å apart, in place of one on a site of Zn2. Form E is 0.23 eV higher and F is 0.43 eV higher.", "For comparison, r²SCAN by the DFT code puts the limiting saddle 0.24 eV above the same form of the interstitial, with the same correction for the cell's size, where HSE06 has 0.23.", "On the interstitial as r²SCAN had relaxed it, HSE06 found forces of 0.23 eV/Å (rms), and took 1 step, which moved atoms by up to 0.02 Å. On the saddle as r²SCAN had relaxed it, HSE06 found forces of 0.24 eV/Å (rms), and took 1 step, which moved atoms by up to 0.03 Å.", "Of 48 candidate hops, the potential has a finished band for 19. With no correction for the cell's size, it has the limiting hop's top at 0.27 eV. The lowest hops that this calculation left to the potential are one from form D to form E, in which 2 atoms move, but not in step, by 1.64 and 1.44 Å, with its top at 0.32 eV; one from form B to form E, in which 2 atoms move, but not in step, by 1.64 and 1.39 Å, at 0.33 eV; one from form A to form D, in which 3 atoms move together, by 1.44, 1.37 and 0.99 Å, at 0.36 eV. Those with no finished band include one from form C to form F, in which 2 atoms move, by 1.38 and 1.34 Å, whose roughly relaxed middle lies at 0.49 eV (though its saddle is probably over 0.66).", "HSE06's barrier was sought only for the easiest path. In the semilocal functional, the easiest path takes 0.24 eV, and joining hops into one network in all three directions takes 0.29 eV, by a calculation that rests partly on structures which only the potential relaxed.", "In the supercell the potential has 0.33 eV for the saddle that limits its own easiest path, and on the same structures, with no atom moved, a second potential, PET-OMat, has 0.37 eV."]}, "run_times": {"this_property": ["HSE06 single point, 24 runs: from 20 s to 39 s (both of those: 57 atoms, 1 k-point, charged cell) on 16 vCPUs (AMD EPYC), summing to 11 min.", "r²SCAN single point, 24 runs: from 9 s to 26 s (both of those: 57 atoms, 1 k-point, charged cell) on 4 vCPUs, summing to 6.2 min.", "The learned potential PET-MAD, relaxations and nudged elastic bands for an interstitial's hops, then single points of the smaller cell in PET-OMat (57 atoms, at least 19 paths, minima and saddles relaxed again with 281 atoms): 14 min on 16 vCPUs (Intel Xeon).", "The learned potential PET-MAD, finite-difference Hessian to precondition DFT's steps, 8 runs (57 atoms): 33 to 61 s each on 4 vCPUs, summing to 5.5 min.", "Together these used 7.4 vCPU-hours."]}}